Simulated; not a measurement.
{"material": "Tl(0001) on La₂SiO₅(100) (X1 oxyorthosilicate structure)", "family": "metal films on oxides and halides", "design": {"metal": "Tl(0001)", "substrate": "La2SiO5(100)"}, "interface": "Tl(0001) on La₂SiO₅(100) (X1 oxyorthosilicate structure)", "metal_structure": "hcp", "model": "A clean film on a clean face, at 0 K. It is strained to a common cell with at least six of its atoms to a layer, and never to a smaller one or a multiple of that, even where the two lattices match, so it usually meets the face at many different sites. The work of adhesion is the work to part them, or twice the metal's surface energy if that is less. The contact angle follows from it by the Young–Dupré equation.", "method": "r²SCAN+rVV10 with PAW at 450 eV, in the DFT code. The learned potential PET-MAD searched for the face's reconstruction and the film's placing, and DFT relaxed the lowest that it found, with the ceramic's lower half held and the film's outer layers rigid. There is no dipole correction. Each material's crystal and surface energy, and an insulator's band edges, were calculated once beforehand, and aren't among this design's timed runs.", "check_against_measurements": {"summary": "The work of adhesion was compared with published wetting, mostly read at second hand (Harding 1970, Ogino 1973, Li 1992, Gladkikh 2015, and others). Nearly all is of liquid drops, whose works were divided by 0.78, the median ratio of the liquids' measured tensions to the calculated surface energies. On 46 pairs, changes were 0.73 J/m² off, against 0.84 for predicting none, but changes of substrate alone were no better than predicting none, and Fe, Co and Ni on silica came out about 1 J/m² too low. So the least change is supported only for a change of metal. A single contact angle, fitted to all pairs, does better, at 0.60. Pairs that reacted in the laboratory were left out, though some are allowed here, such as Ti on MgO. The angle was not scored, and the height and the barrier are unchecked. Three pairs that were found later, on Y₂O₃ and BaTiO₃, were missed by 0.4 to 0.6 J/m², and leave those figures nearly as they are. Only 16 of the listed crystals were compared, so the rest are unchecked, as are films of Sb, Bi and compounds.", "properties": {"work of adhesion": {"bar": "missed, with an error in a change of 0.73 J/m² where at most 0.45 was allowed, and 73% of signs right where 80% were needed", "least_change_taken_as_resolved": "0.8 J/m²"}}, "failed": {"a work of adhesion's change between two substrates": "an error in a change of 0.68 J/m², against a bar of 0.45 and 0.60 for predicting no change"}}, "work_of_adhesion_J_per_m2": 0.61, "work_to_part_J_per_m2": 0.61, "work_to_part_before_sides_relax_J_per_m2": 0.79, "work_to_part_by_PET_MAD_J_per_m2": 0.36, "given_back_as_sides_relax_J_per_m2": {"film": 0.07, "ceramic": 0.11}, "contact_angle_degrees": 72, "metal_surface_energy_J_per_m2": 0.47, "ceramic_surface_energy_mean_of_both_faces_J_per_m2": 1.08, "first_layer_above_highest_ceramic_atom_angstrom": 2.76, "first_layer_to_nearest_ceramic_atom": {"Tl–O": {"least_angstrom": 2.72, "mean_angstrom": 3.35, "film_atoms": 10, "film_atoms_near_the_least": 4, "near_means_within_angstrom": 0.35}, "Tl–La": {"least_angstrom": 3.5, "mean_angstrom": 3.76, "film_atoms": 10, "film_atoms_near_the_least": 8, "near_means_within_angstrom": 0.35}, "Tl–Si": {"least_angstrom": 3.38, "mean_angstrom": 4.2, "film_atoms": 10, "film_atoms_near_the_least": 3, "near_means_within_angstrom": 0.35}}, "in_the_top_angstrom_of_a_cell_of_the_bare_face": "6 O, 2 La and 2 Si", "area_angstrom2": 104.9, "film_principal_strains": [0.0585, -0.0595], "angle_as_laid_between_film_shortest_in_plane_bond_and_face_shortest_repeat_degrees": 0.0, "k_mesh": [4, 2, 1], "electron_barrier_with_HSE06_edges_eV": 2.53, "ceramic_HSE06_gap_on_its_mesh_eV": 6.28, "barrier_range_over_the_middle_atoms_eV": 0.63, "barrier_definition": "The bulk's HSE06 conduction edge, lined up on the electrostatic potential at the slab's middle atoms, less the slab's r²SCAN+rVV10 Fermi level. The range is the span of those atoms' line-ups. That span is between single sites of a thin, relaxed slab, and isn't the mean's error. In 173 test designs the innermost atoms alone moved the mean by at most about 0.25 eV.", "bulk_HSE06_and_r2SCAN_edges_seconds_on_16_CPUs": 377, "crystals": ["La₂SiO₅ is indexed in P21/c, with a = 9.288 Å, b = 7.463 Å, c = 7.031 Å, β = 108.5°, as DFT relaxed it. It started from the Materials Project's entry mp-5152, which PET-MAD relaxed first."], "structure_relaxed_by_PET_MAD": {"cell_angstrom": [[0.0, 7.031, 0.0], [-14.926, 0.0, 0.0], [0.0, 0.0, 29.089]], "elements": ["O", "O", "O", "O", "La", "La", "La", "La", "O", "O", "O", "O", "Si", "Si", "Si", "Si", "O", "O", "O", "O", "O", "O", "O", "O", "O", "O", "O", "O", "La", "La", "La", "La", "La", "La", "La", "La", "O", "O", "O", "O", "O", "O", "O", "O", "O", "O", "O", "O", "Si", "Si", "Si", "Si", "O", "O", "O", "O", "La", "La", "La", "La", "O", "O", "O", "O", "Tl", "Tl", "Tl", "Tl", "Tl", "Tl", "Tl", "Tl", "Tl", "Tl", "Tl", "Tl", "Tl", "Tl", "Tl", "Tl", "Tl", "Tl", "Tl", "Tl", "Tl", "Tl", "Tl", "Tl", "Tl", "Tl", "Tl", "Tl", "Tl", "Tl", "Tl", "Tl", "Tl", "Tl", "Tl", "Tl", "Tl", "Tl", "Tl", "Tl"], "positions_angstrom": [[-2.059, 3.376, 5.5], [-9.522, 3.376, 5.5], [-1.668, 6.892, 5.501], [-9.131, 6.892, 5.501], [-4.406, 3.272, 5.561], [-11.868, 3.272, 5.561], [-6.784, 6.788, 5.561], [-14.246, 6.788, 5.561], [-4.18, 5.598, 5.518], [-11.643, 5.598, 5.518], [-7.01, 2.082, 5.517], [-14.473, 2.082, 5.517], [-0.591, 3.194, 6.141], [-8.054, 3.194, 6.141], [-3.137, 6.709, 6.142], [-10.6, 6.709, 6.142], [-4.153, 1.001, 6.192], [-11.616, 1.001, 6.192], [-7.038, 4.517, 6.192], [-14.501, 4.517, 6.192], [-0.87, 2.943, 7.774], [-8.333, 2.943, 7.774], [-2.858, 6.459, 7.774], [-10.321, 6.459, 7.774], [-6.56, 6.822, 7.823], [-14.023, 6.822, 7.823], [-4.633, 3.306, 7.822], [-12.096, 3.306, 7.822], [-4.654, 0.99, 8.697], [-12.117, 0.99, 8.697], [-6.54, 4.506, 8.697], [-14.003, 4.506, 8.697], [-0.956, 0.762, 8.979], [-8.407, 0.767, 8.992], [-2.779, 4.268, 8.958], [-10.246, 4.282, 9.01], [-2.827, 1.953, 9.83], [-10.289, 1.954, 9.857], [-0.913, 5.468, 9.829], [-8.362, 5.466, 9.859], [-4.657, 5.753, 9.878], [-12.135, 5.753, 9.931], [-6.543, 2.254, 9.896], [-13.985, 2.237, 9.91], [-0.473, 0.763, 11.491], [-7.901, 0.773, 11.501], [-3.256, 4.292, 11.475], [-10.758, 4.267, 11.534], [-4.311, 5.582, 11.49], [-11.78, 5.58, 11.553], [-6.849, 2.071, 11.528], [-14.363, 2.063, 11.52], [-0.452, 3.249, 12.021], [-7.893, 3.228, 12.053], [-3.268, 6.739, 12.008], [-10.75, 6.757, 12.052], [-0.91, 5.54, 12.138], [-8.174, 5.543, 12.177], [-2.98, 2.021, 12.155], [-10.35, 2.012, 12.172], [-5.716, 5.444, 12.269], [-13.196, 5.446, 12.337], [-5.41, 1.921, 12.237], [-12.974, 1.909, 12.342], [-7.785, 10.782, 15.278], [-7.787, 7.422, 15.316], [-10.632, 5.491, 15.322], [-10.717, 9.026, 15.645], [-13.357, 7.217, 14.421], [-16.79, 4.36, 15.426], [-13.478, 10.703, 14.454], [-16.6, 7.905, 15.376], [-4.893, 5.826, 14.812], [-4.908, 9.306, 15.126], [-5.774, 11.459, 17.996], [-5.807, 7.904, 18.05], [-8.774, 5.825, 18.118], [-8.751, 9.356, 18.165], [-11.824, 7.234, 18.101], [-14.725, 5.343, 17.881], [-11.832, 10.831, 18.1], [-14.693, 8.86, 17.897], [-17.789, 6.502, 18.068], [-17.781, 9.99, 18.122], [-7.868, 10.968, 20.831], [-7.868, 7.453, 20.831], [-10.853, 5.343, 20.831], [-10.853, 8.859, 20.831], [-13.838, 6.75, 20.831], [-16.823, 4.64, 20.831], [-13.838, 10.265, 20.831], [-16.823, 8.156, 20.831], [-4.882, 6.046, 20.831], [-4.882, 9.562, 20.831], [-5.878, 11.203, 23.589], [-5.878, 7.687, 23.589], [-8.863, 5.578, 23.589], [-8.863, 9.093, 23.589], [-11.848, 6.984, 23.589], [-14.833, 4.874, 23.589], [-11.848, 10.5, 23.589], [-14.833, 8.39, 23.589], [-17.818, 6.281, 23.589], [-17.818, 9.796, 23.589]]}, "structure_relaxed_by_DFT": {"cell_angstrom": [[0.0, 7.031, 0.0], [-14.926, 0.0, 0.0], [0.0, 0.0, 29.089]], "elements": ["O", "O", "O", "O", "La", "La", "La", "La", "O", "O", "O", "O", "Si", "Si", "Si", "Si", "O", "O", "O", "O", "O", "O", "O", "O", "O", "O", "O", "O", "La", "La", "La", "La", "La", "La", "La", "La", "O", "O", "O", "O", "O", "O", "O", "O", "O", "O", "O", "O", "Si", "Si", "Si", "Si", "O", "O", "O", "O", "La", "La", "La", "La", "O", "O", "O", "O", "Tl", "Tl", "Tl", "Tl", "Tl", "Tl", "Tl", "Tl", "Tl", "Tl", "Tl", "Tl", "Tl", "Tl", "Tl", "Tl", "Tl", "Tl", "Tl", "Tl", "Tl", "Tl", "Tl", "Tl", "Tl", "Tl", "Tl", "Tl", "Tl", "Tl", "Tl", "Tl", "Tl", "Tl", "Tl", "Tl", "Tl", "Tl", "Tl", "Tl"], "positions_angstrom": [[-2.059, 3.376, 5.5], [-9.522, 3.376, 5.5], [-1.668, 6.892, 5.501], [-9.131, 6.892, 5.501], [-4.406, 3.272, 5.561], [-11.868, 3.272, 5.561], [-6.784, 6.788, 5.561], [-14.246, 6.788, 5.561], [-4.18, 5.598, 5.518], [-11.643, 5.598, 5.518], [-7.01, 2.082, 5.517], [-14.473, 2.082, 5.517], [-0.591, 3.194, 6.141], [-8.054, 3.194, 6.141], [-3.137, 6.709, 6.142], [-10.6, 6.709, 6.142], [-4.153, 1.001, 6.192], [-11.616, 1.001, 6.192], [-7.038, 4.517, 6.192], [-14.501, 4.517, 6.192], [-0.87, 2.943, 7.774], [-8.333, 2.943, 7.774], [-2.858, 6.459, 7.774], [-10.321, 6.459, 7.774], [-6.56, 6.822, 7.823], [-14.023, 6.822, 7.823], [-4.633, 3.306, 7.822], [-12.096, 3.306, 7.822], [-4.654, 0.99, 8.697], [-12.117, 0.99, 8.697], [-6.54, 4.506, 8.697], [-14.003, 4.506, 8.697], [-0.953, 0.757, 8.988], [-8.407, 0.76, 8.987], [-2.779, 4.264, 8.964], [-10.249, 4.279, 9.011], [-2.834, 1.957, 9.834], [-10.294, 1.962, 9.851], [-0.906, 5.478, 9.83], [-8.358, 5.473, 9.853], [-4.667, 5.763, 9.879], [-12.141, 5.76, 9.927], [-6.545, 2.251, 9.886], [-13.974, 2.247, 9.918], [-0.46, 0.769, 11.498], [-7.902, 0.774, 11.505], [-3.268, 4.292, 11.47], [-10.766, 4.276, 11.534], [-4.317, 5.584, 11.492], [-11.792, 5.586, 11.55], [-6.85, 2.07, 11.518], [-14.36, 2.075, 11.526], [-0.454, 3.254, 12.031], [-7.89, 3.228, 12.044], [-3.272, 6.737, 12.015], [-10.774, 6.766, 12.059], [-0.89, 5.547, 12.14], [-8.167, 5.539, 12.176], [-3.007, 2.026, 12.164], [-10.346, 2.017, 12.164], [-5.714, 5.445, 12.282], [-13.204, 5.447, 12.339], [-5.417, 1.917, 12.234], [-12.98, 1.938, 12.37], [-7.825, 10.786, 15.324], [-7.816, 7.387, 15.336], [-10.679, 5.452, 15.253], [-10.745, 8.957, 15.638], [-13.36, 7.247, 14.448], [-16.754, 4.182, 15.424], [-13.479, 10.72, 14.446], [-16.606, 7.703, 15.396], [-4.832, 5.904, 14.818], [-4.902, 9.392, 15.2], [-5.791, 11.42, 17.88], [-5.842, 7.859, 17.936], [-8.843, 5.825, 18.014], [-8.808, 9.359, 18.094], [-11.929, 7.216, 17.973], [-14.78, 5.345, 17.759], [-11.939, 10.845, 17.93], [-14.714, 8.859, 17.786], [-17.867, 6.387, 17.97], [-17.82, 9.866, 18.028], [-7.815, 10.981, 20.557], [-7.815, 7.466, 20.557], [-10.8, 5.356, 20.557], [-10.8, 8.872, 20.557], [-13.785, 6.763, 20.557], [-16.77, 4.653, 20.557], [-13.785, 10.278, 20.557], [-16.77, 8.169, 20.557], [-4.829, 6.06, 20.557], [-4.829, 9.575, 20.557], [-5.824, 11.216, 23.316], [-5.824, 7.7, 23.316], [-8.81, 5.591, 23.316], [-8.81, 9.106, 23.316], [-11.795, 6.997, 23.316], [-14.78, 4.888, 23.316], [-11.795, 10.513, 23.316], [-14.78, 8.403, 23.316], [-17.765, 6.294, 23.316], [-17.765, 9.81, 23.316]]}, "run_times": ["search of a film's placings with PET-MAD (104 atoms): 75 s on 16 vCPUs (AMD EPYC).", "r²SCAN+rVV10 relaxation of a slab, 5 runs (40 to 104 atoms): 49 to 274 s each on 16 vCPUs (AMD EPYC, Intel Xeon).", "r²SCAN+rVV10 levels of a slab (104 atoms): 92 s on 16 vCPUs (Intel Xeon)."]}